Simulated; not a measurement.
{"material": "amorphous Y₀.₆Al₀.₄O₁.₀₉N₀.₂₇ on GaN", "family": "amorphous insulators on GaN and silicon carbide", "design": {"channel": "GaN", "host": "Y", "guest": "Al", "share": 0.4, "nitrogen": 0.2}, "what": "one cell of amorphous Y₀.₆Al₀.₄O₁.₀₉N₀.₂₇", "formula": "Al19Y28N13O51", "method": "Quenched from the melt with the learned potential PET-MAD, which also gave the vibrations, and relaxed with its cell in r²SCAN (our DFT code). The gap with vibrations is from one snapshot, so its difference from the gap at rest is noisy. A gap is at Γ. It passes over one filled level for every 20 anions, and up to as many empty ones that are spread over fewer than ten atoms. The optical permittivity is from r²SCAN in VASP.", "check_against_measurements": {"summary": "Barriers for holes were compared with 18 photoemission values from three groups, mostly of simple oxides on GaN. A change of insulator within one group's values was 0.63 eV off, against 1.03 eV for predicting no change, but among the metal oxides alone it was hardly better than predicting no change. Barriers for electrons failed the same check (1.6 eV off, no better than no change), and oxynitrides, the interface's own dipole and the other properties are unchecked.", "properties": {"barrier for holes": {"bar": "missed, with an error in a change of 0.63 eV, where 0.5 was allowed and predicting no change gives 1.03", "least_change_taken_as_resolved": "0.65 eV"}}, "failed": {"barrier for electrons": "an error in a change of 1.63 eV, against a bar of 0.50 and 1.60 for predicting no change"}}, "known_limit": "Against 12 measured cases on GaN and SiC, ten of this method's conduction edges were within about 0.8 eV, as often high as low. MgO's was about 3 eV too low, and that of an oxide of Al and Ti 1.5 eV too high. So a change in the barrier for electrons between insulators was no better than predicting none.", "caveats": ["By our own rule, a cell is partly crystallised if its cations' strongest Bragg peak is over half a perfect crystal's. Glassy ones have 0.15 to 0.4 of it, and some lie between.", "The hybrid's gaps of these glasses can miss those of real films by about 2 eV either way. Silica's is 9.9 eV against a measured 8.9 (Afanas'ev and Stesmans, 2000), and MgO's barriers on GaN are 2.3 eV for holes and 0.1 for electrons, against a measured 1.2 and 2.8 (Supardan and colleagues, 2019)."], "quench_ps": 13.8, "partly_crystallised": false, "density_g_cm3": 4.325, "optical_permittivity_zz": 3.839, "gap_ev": {"r2scan": 3.496, "hse06": 4.294, "dielectric_dependent_pbe0": 5.103, "dielectric_dependent_pbe0_with_vibrations": 4.822}, "cations": {"Al": {"anions_around": 4.053, "median_bond_angstrom": 1.804}, "Y": {"anions_around": 6.036, "median_bond_angstrom": 2.311}}, "largest_force_left_ev_angstrom": 0.022, "structure_from_learned_potential": {"lattice_angstrom": [[11.557, 0.0, 0.0], [0.0, 11.557, 0.0], [0.0, 0.0, 11.557]], "sites_fractional": [["O", 0.1522, 0.8354, 0.087], ["O", 0.4322, 0.1077, 0.0176], ["O", 0.5828, 0.7565, 0.8933], ["O", 0.0654, 0.4175, 0.2871], ["Y", 0.0261, 0.1812, 0.6385], ["Y", 0.5144, 0.9928, 0.1433], ["Al", 0.8063, 0.2811, 0.8068], ["Y", 0.2316, 0.6568, 0.4003], ["O", 0.2203, 0.0474, 0.1418], ["Y", 0.367, 0.2267, 0.5886], ["N", 0.1499, 0.5671, 0.7417], ["Y", 0.8138, 0.6682, 0.5632], ["Y", 0.7209, 0.8519, 0.3459], ["O", 0.9051, 0.833, 0.0158], ["O", 0.5537, 0.4664, 0.3042], ["Y", 0.9046, 0.1274, 0.3738], ["Al", 0.4584, 0.958, 0.6661], ["O", 0.3169, 0.5364, 0.2752], ["O", 0.9003, 0.5641, 0.1754], ["Al", 0.114, 0.3627, 0.4353], ["O", 0.3245, 0.6192, 0.5627], ["Al", 0.2952, 0.1637, 0.0644], ["O", 0.0554, 0.038, 0.4852], ["Al", 0.6331, 0.7818, 0.7555], ["O", 0.2335, 0.2878, 0.9805], ["O", 0.829, 0.8547, 0.5101], ["Al", 0.484, 0.6451, 0.9234], ["Y", 0.0302, 0.9748, 0.1393], ["O", 0.6573, 0.9873, 0.007], ["N", 0.889, 0.9527, 0.2783], ["O", 0.4073, 0.7655, 0.3893], ["O", 0.3813, 0.851, 0.1062], ["N", 0.975, 0.2957, 0.4851], ["Al", 0.6347, 0.5038, 0.4289], ["O", 0.1262, 0.7791, 0.5497], ["O", 0.9444, 0.7005, 0.7006], ["N", 0.9669, 0.2898, 0.7884], ["O", 0.5555, 0.4832, 0.5567], ["O", 0.6643, 0.3991, 0.0887], ["Y", 0.2299, 0.437, 0.1131], ["Y", 0.945, 0.8626, 0.827], ["Y", 0.5762, 0.1344, 0.8606], ["O", 0.8955, 0.5444, 0.4278], ["Y", 0.3584, 0.3775, 0.8527], ["O", 0.7858, 0.4284, 0.8564], ["O", 0.3501, 0.9651, 0.7772], ["O", 0.3767, 0.9898, 0.2888], ["N", 0.3619, 0.9902, 0.5423], ["Y", 0.1966, 0.9457, 0.6289], ["N", 0.5249, 0.2339, 0.45], ["Y", 0.5005, 0.6702, 0.552], ["Al", 0.9777, 0.553, 0.3039], ["Y", 0.0124, 0.8619, 0.4074], ["O", 0.5161, 0.8184, 0.6648], ["O", 0.9299, 0.5886, 0.9421], ["O", 0.0169, 0.3485, 0.0658], ["O", 0.3008, 0.2491, 0.2017], ["Y", 0.7116, 0.8103, 0.0213], ["Al", 0.8723, 0.4123, 0.5031], ["O", 0.1706, 0.5812, 0.0029], ["Y", 0.387, 0.3568, 0.3306], ["Y", 0.021, 0.6847, 0.0767], ["Al", 0.2039, 0.6489, 0.8673], ["O", 0.7593, 0.8617, 0.7767], ["N", 0.6946, 0.2626, 0.693], ["O", 0.1676, 0.9024, 0.3104], ["Y", 0.8448, 0.4463, 0.0367], ["O", 0.0508, 0.165, 0.2531], ["N", 0.4156, 0.2108, 0.7869], ["O", 0.2094, 0.0746, 0.9259], ["Y", 0.5067, 0.6598, 0.2478], ["Al", 0.0961, 0.7081, 0.6839], ["O", 0.061, 0.6798, 0.302], ["O", 0.8344, 0.4843, 0.6319], ["Al", 0.2998, 0.1097, 0.81], ["O", 0.2012, 0.1315, 0.6909], ["O", 0.8496, 0.2712, 0.2189], ["O", 0.1459, 0.5004, 0.4954], ["Al", 0.2365, 0.5103, 0.6215], ["Al", 0.5422, 0.4645, 0.0278], ["Y", 0.9575, 0.5002, 0.7785], ["Al", 0.4225, 0.9189, 0.4153], ["Al", 0.6596, 0.2586, 0.5401], ["Al", 0.2662, 0.9044, 0.1919], ["O", 0.6656, 0.6544, 0.6809], ["O", 0.745, 0.2063, 0.9283], ["N", 0.5162, 0.497, 0.8698], ["Y", 0.2182, 0.1098, 0.3344], ["Al", 0.5996, 0.1049, 0.3877], ["O", 0.6238, 0.8157, 0.1877], ["N", 0.6395, 0.1238, 0.2349], ["Y", 0.7655, 0.998, 0.6362], ["N", 0.1393, 0.8019, 0.8101], ["N", 0.2457, 0.2745, 0.4405], ["O", 0.5387, 0.6155, 0.0681], ["O", 0.3465, 0.6977, 0.8914], ["Al", 0.9995, 0.2999, 0.2072], ["Y", 0.6679, 0.3143, 0.2559], ["O", 0.5753, 0.9545, 0.4167], ["O", 0.952, 0.0849, 0.0163], ["O", 0.4054, 0.4126, 0.0615], ["Y", 0.2779, 0.8799, 0.9402], ["O", 0.7304, 0.3742, 0.4436], ["O", 0.5878, 0.0264, 0.7072], ["Y", 0.7792, 0.1115, 0.0845], ["Y", 0.0612, 0.2123, 0.9348], ["Y", 0.6465, 0.4638, 0.7284], ["O", 0.3126, 0.3909, 0.6684], ["O", 0.7342, 0.1261, 0.4793], ["O", 0.9387, 0.0195, 0.7117], ["N", 0.6523, 0.6631, 0.4115]]}, "structure_after_r2scan": {"lattice_angstrom": [[11.534, 0.021, -0.246], [0.021, 11.379, 0.102], [-0.246, 0.102, 11.708]], "sites_fractional": [["O", 0.1516, 0.8358, 0.0901], ["O", 0.424, 0.0953, 0.0196], ["O", 0.5887, 0.7592, 0.8878], ["O", 0.0604, 0.4193, 0.2925], ["Y", 0.0237, 0.1835, 0.6475], ["Y", 0.5157, 0.9848, 0.1481], ["Al", 0.8068, 0.2741, 0.807], ["Y", 0.231, 0.66, 0.3994], ["O", 0.2191, 0.0524, 0.1354], ["Y", 0.3705, 0.225, 0.5941], ["N", 0.1561, 0.5628, 0.743], ["Y", 0.8111, 0.6703, 0.5638], ["Y", 0.7199, 0.8546, 0.3491], ["O", 0.9023, 0.8331, 0.0158], ["O", 0.5553, 0.4718, 0.2955], ["Y", 0.9096, 0.1288, 0.3773], ["Al", 0.4536, 0.9546, 0.6671], ["O", 0.3157, 0.5416, 0.2737], ["O", 0.897, 0.5658, 0.1712], ["Al", 0.1148, 0.3635, 0.4381], ["O", 0.3267, 0.6217, 0.5617], ["Al", 0.3066, 0.1699, 0.08], ["O", 0.0574, 0.0344, 0.4895], ["Al", 0.6349, 0.7784, 0.7511], ["O", 0.2386, 0.28, 0.9861], ["O", 0.8339, 0.8573, 0.5079], ["Al", 0.4885, 0.648, 0.9166], ["Y", 0.0269, 0.9713, 0.1461], ["O", 0.6526, 0.9818, 0.0123], ["N", 0.8867, 0.9552, 0.2777], ["O", 0.4049, 0.767, 0.3873], ["O", 0.3803, 0.8372, 0.1237], ["N", 0.9779, 0.2965, 0.4902], ["Al", 0.6363, 0.5079, 0.4216], ["O", 0.1247, 0.7778, 0.5543], ["O", 0.9451, 0.6977, 0.702], ["N", 0.9687, 0.2876, 0.796], ["O", 0.5559, 0.4782, 0.5439], ["O", 0.6662, 0.3942, 0.0822], ["Y", 0.2345, 0.4366, 0.1138], ["Y", 0.9431, 0.8597, 0.8262], ["Y", 0.5709, 0.12, 0.867], ["O", 0.8963, 0.5504, 0.427], ["Y", 0.3551, 0.3806, 0.8525], ["O", 0.7854, 0.4236, 0.8525], ["O", 0.3517, 0.9639, 0.7783], ["O", 0.3769, 0.9937, 0.2882], ["N", 0.3577, 0.99, 0.5396], ["Y", 0.1937, 0.9493, 0.6255], ["N", 0.5248, 0.2332, 0.4483], ["Y", 0.5025, 0.6697, 0.5453], ["Al", 0.973, 0.5558, 0.3033], ["Y", 0.0103, 0.8594, 0.4089], ["O", 0.5139, 0.8152, 0.6613], ["O", 0.924, 0.5907, 0.9401], ["O", 0.0242, 0.3516, 0.0703], ["O", 0.3143, 0.2548, 0.2097], ["Y", 0.7106, 0.8002, 0.0293], ["Al", 0.8749, 0.4158, 0.5027], ["O", 0.1694, 0.58, 0.0013], ["Y", 0.392, 0.3633, 0.3461], ["Y", 0.0221, 0.6828, 0.0746], ["Al", 0.206, 0.6479, 0.8694], ["O", 0.7607, 0.8597, 0.762], ["N", 0.7042, 0.2568, 0.683], ["O", 0.1666, 0.9055, 0.3102], ["Y", 0.8454, 0.4435, 0.0332], ["O", 0.054, 0.1666, 0.2601], ["N", 0.4134, 0.2108, 0.7965], ["O", 0.1879, 0.0601, 0.9018], ["Y", 0.4938, 0.668, 0.2346], ["Al", 0.0956, 0.707, 0.6871], ["O", 0.0575, 0.6837, 0.3009], ["O", 0.8363, 0.4835, 0.6295], ["Al", 0.2946, 0.1088, 0.8107], ["O", 0.2061, 0.1376, 0.6822], ["O", 0.85, 0.2733, 0.2147], ["O", 0.1478, 0.5026, 0.4954], ["Al", 0.2394, 0.5133, 0.6216], ["Al", 0.5445, 0.4662, 0.0224], ["Y", 0.9566, 0.499, 0.7815], ["Al", 0.4215, 0.9206, 0.4166], ["Al", 0.6635, 0.2617, 0.5325], ["Al", 0.2648, 0.9056, 0.1947], ["O", 0.6647, 0.6492, 0.6794], ["O", 0.7412, 0.1977, 0.9234], ["N", 0.5182, 0.4976, 0.8648], ["Y", 0.2241, 0.1124, 0.3381], ["Al", 0.5984, 0.1064, 0.3851], ["O", 0.6231, 0.8149, 0.1896], ["N", 0.6362, 0.1235, 0.2346], ["Y", 0.759, 0.0071, 0.6355], ["N", 0.1365, 0.7969, 0.8162], ["N", 0.2488, 0.2761, 0.4429], ["O", 0.5498, 0.6198, 0.0615], ["O", 0.3478, 0.7001, 0.8977], ["Al", 0.0004, 0.3017, 0.2082], ["Y", 0.6685, 0.3175, 0.2512], ["O", 0.5741, 0.9549, 0.4191], ["O", 0.9477, 0.0917, 0.0298], ["O", 0.4054, 0.422, 0.0539], ["Y", 0.2712, 0.8824, 0.9441], ["O", 0.733, 0.3773, 0.4379], ["O", 0.5819, 0.0276, 0.7072], ["Y", 0.7754, 0.1106, 0.0893], ["Y", 0.0632, 0.2053, 0.9443], ["Y", 0.6435, 0.4578, 0.7237], ["O", 0.3212, 0.3932, 0.6664], ["O", 0.7373, 0.128, 0.4728], ["O", 0.9343, 0.0215, 0.7124], ["N", 0.6542, 0.6686, 0.4135]]}, "run_times": ["r²SCAN and HSE06 on the channel's crystal in our DFT code (4 atoms): 11 s on 16 vCPUs (Intel Xeon).", "melt, quench and vibrations of the glass with PET-MAD, 6 runs (111 atoms): 3,149 to 3,688 s each on 4 vCPUs (AMD EPYC).", "r²SCAN relaxation of the glass in our DFT code, 6 runs (111 atoms): 101 to 685 s each on 16 vCPUs (AMD EPYC, Intel Xeon).", "levels of the glass in our DFT code, once with HSE06 and twice with dielectric-dependent PBE0, 6 runs (111 atoms): 219 to 407 s each on 16 vCPUs (AMD EPYC, Intel Xeon).", "melt and quench of the insulator on the channel with PET-MAD, 10 runs (294 atoms): 663 to 2,223 s each on 16 vCPUs (AMD EPYC, Intel Xeon).", "r²SCAN relaxation of the stack in our DFT code, 10 runs (384 atoms): 368 to 1,001 s each on 16 vCPUs (AMD EPYC, Intel Xeon)."]}